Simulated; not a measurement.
{"formula": "Cs2KCrBr6", "space_group": "Fm-3m", "property": "band gap", "method": {"name": "HSE06, without phonons or spin–orbit coupling", "program": "dft", "known_error": "In our tests on 44 magnetic insulators of 3d metals, HSE06 missed the measured gap, mostly an edge of absorption, by 0.7 eV on average, and was usually too wide."}, "notes": ["Whether the gap is direct is judged in the zone of the magnetic cell, which is twice as large as the crystal's primitive cell and folds its bands.", "Excitations within a partly filled d shell can absorb light far below this gap.", "The remaining notes are on the crystal's structure and ground state.", "r²SCAN+U+rVV10 can choose the wrong magnetic order, or give one to a crystal that really has none."], "structure": {"cell": {"a": 11.133}, "sites": [["Cs", "8c", 0.25, 0.25, 0.25], ["K", "4a", 0, 0, 0], ["Cr", "4b", 0.5, 0.5, 0.5], ["Br", "24e", 0.2744, 0, 0]], "relaxed_in": "r²SCAN+U+rVV10 (U = 1 eV on Cr)", "starting_structure": "a calculated one from the Alexandria database"}, "values": {"band_gap_eV": 3.2, "gap_type": "indirect, but nearly direct", "least_direct_gap_eV": 3.22, "sizes_of_the_largest_moments_within_atomic_spheres_μB": {"Cr": 2.91}}, "ground_state": {"method": "r²SCAN+U+rVV10", "program": "dft", "energy_above_hull_meV_per_atom": 20, "band_gap_eV": 2.3, "magnetic_order": "antiferromagnetic"}, "notes_on_the_results": {"notes": ["The remaining notes are on the crystal's structure and ground state.", "The spins lie 7.9 Å or more apart and hardly couple, so they would be paramagnetic at all but the lowest temperatures."]}, "run_times": {"this_property": ["HSE06 single point with band energies (20 atoms, 16 k-points, bands at 2 k-points, spin-polarised): 29 s on 16 vCPUs (AMD EPYC)."]}}